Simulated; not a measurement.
{"formula": "Ag2AsOF5", "space_group": "Imm2", "property": "band gap", "method": {"name": "HSE06, without phonons or spin–orbit coupling, but for the values that name the coupling", "program": "dft", "known_error": "In our tests on 80 compounds of Cu or Ag, HSE06 missed the measured gap by 0.35 eV on average, and was usually too narrow."}, "values": {"band_gap_eV": 3.28, "gap_type": "direct", "valence_top_at": "Γ", "conduction_bottom_at": "Γ", "least_direct_gap_eV": 3.28, "band_gap_with_spin_orbit_eV": 3.21}, "structure": {"cell": {"a": 6.196, "b": 7.875, "c": 6.275}, "sites": [["Ag", "4d", 0, 0.2426, 0], ["As", "2a", 0, 0, 0.4384], ["O", "2a", 0, 0, 0.1694], ["F", "2a", 0, 0, 0.7221], ["F", "4c", 0.2908, 0, 0.4627], ["F", "4d", 0, 0.224, 0.4628]], "relaxed_in": "r²SCAN", "starting_structure": "a calculated one, made by putting other elements into a structure from the Materials Project or the Crystallography Open Database and relaxing it with the learned potential PET-OMat"}, "ground_state": {"method": "r²SCAN", "program": "dft", "energy_above_hull_meV_per_atom": 66, "band_gap_eV": 1.92, "magnetic_order": "none"}, "notes_on_the_results": {"notes": ["The gap with spin–orbit coupling is HSE06's, less the 0.07 eV that the coupling takes from the gap in r²SCAN on this structure."]}, "run_times": {"this_property": ["HSE06 single point with band energies (9 atoms, 4×4×4 k-mesh, bands at 1 k-point): 29 s on 16 vCPUs (AMD EPYC).", "r²SCAN+SOC single point with band energies (9 atoms, 4×4×4 k-mesh, with a search for the band edges over many further k-points): 17 s on 16 vCPUs (AMD EPYC).", "Together these used 12 vCPU-minutes.", "Of these, the runs added for a study of the band edges with spin–orbit coupling (methods run: r²SCAN+SOC) used 4.5 vCPU-minutes.", "A calculation may also rest on runs that weren't added for it."]}}